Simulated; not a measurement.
{"formula": "Y4Ni2C5", "space_group": "Pmm2", "property": "optical response and colour of a metal", "method": {"name": "r²SCAN", "program": "dft", "known_error": "In our tests on 21 metals, its reflectance near 633 nm missed the measured one by 4 percentage points in the median, but by 19 to 28 in copper, TiN and AuAl₂, and in an earlier test by 38 in VN."}, "notes": ["The spectrum is that of independent particles, without local fields or spin–orbit coupling. The free electrons' damping isn't calculated, but taken as 0.1 eV. The transitions between bands are smeared by 0.1 eV, and their lifetimes, which would smooth peaks and dips, are left out.", "A reflectance is a flat surface's at normal incidence, and the colour is that of its mirror reflection in daylight. They and ε are means over polarisations. The film is free-standing and has that mean ε, and the sunlight is AM1.5G. The sphere is far smaller than the wavelength, and a value for a range is a mean over photon energy.", "The lowest plasmon is taken as the first energy at which ε₁ rises through zero with an ε₂ under 2, or under 5 if that zero is sharp. The strongest peak of energy loss can lie far higher. Over 8 eV ε₁ often grazes zero, so the plasmon can be many eV wide, and another zero could have counted. Its energy hasn't been tested against measurement."], "structure": {"cell": {"a": 3.647, "b": 11.623, "c": 3.682}, "sites": [["Y", "1a", 0, 0, 0], ["Y", "1d", 0.5, 0.5, 0.2069], ["Y", "2g", 0, 0.2955, 0.7036], ["Ni", "2h", 0.5, 0.1161, 0.509], ["C", "1b", 0, 0.5, 0.7117], ["C", "2h", 0.5, 0.1663, 0.0107], ["C", "2h", 0.5, 0.2679, 0.2074]], "relaxed_in": "r²SCAN", "starting_structure": "a calculated one, made by putting other elements into a structure from the Materials Project or the Crystallography Open Database and relaxing it with the learned potential PET-OMat"}, "values": {"unscreened_plasma_energy_of_free_electrons_eV": 2.52, "least_unscreened_plasma_energy_over_polarisations_eV": 0.91, "polarisation_of_plasmon_and_onset": "along a", "lowest_plasmon_eV": 15.85, "interband_onset_eV": null, "reflectance_percent": {"450 nm": 36, "550 nm": 43, "633 nm": 44, "650 nm": 44}, "permittivity_at_633_nm": {"ε1": 4.0, "ε2": 15}, "interband_ε2": {"0.5 eV": 15, "0.75 eV": 9.8, "1 eV": 9.5, "1.25 eV": 10, "1.5 eV": 15, "2 eV": 14, "3 eV": 8.9, "5 eV": 5.3}, "colour_CIELAB": {"L*": 71, "a*": -2, "b*": 7, "C*": 7}, "sunlight_absorbed_by_an_opaque_piece_percent": 56, "daylight_through_a_10_nm_film_percent": 34, "width_of_hyperbolic_range_eV": 0.24, "absorption_of_a_small_sphere_in_water_um2_per_um3": {"400 to 700 nm": 18, "700 to 1350 nm": 6.3}, "mean_interband_ε2_from_800_to_2500_nm": 11}, "ground_state": {"method": "r²SCAN", "program": "dft", "energy_above_hull_meV_per_atom": 0, "magnetic_order": "none"}, "notes_on_the_results": {"notes": ["The free electrons' plasma energy is 2.52 eV (3.9 along a, 0.9 along b and 1.8 along c). The plasmon is given for light polarised along a, where the crystal conducts best. That polarisation's ε₁ first rises through zero at 1.08 eV, but with an ε₂ of 6.0 that is too damped to count as a plasmon. The lowest zero that is sharp, or has little loss, is the plasmon at 15.85 eV.", "Up to 8 eV, the mean ε₂ of the transitions between bands has a local peak of 20 at 1.7 eV. For light polarised along a, the ε₂ of the transitions between bands is already over 1 at 0.3 eV, the lowest energy that is looked at, so no onset is given. A clear window, in which it stays under 1 just above the plasmon, is looked for only where the plasmon lies under 5 eV.", "At 633 nm, by axis, ε is 3.2 + 8.8i along a, 0.21 + 21i along b and 8.5 + 14i along c. Depending on the polarisation, it reflects 35% along a, 54% along b and 42% along c, a contrast of 20 points by the unrounded values.", "The absorption of a small sphere of it in water has no strong, clear peak between 0.5 and 5 eV, but rises to 42 μm² per μm³ by 5 eV. The sphere's plasmon needs ε₁ near −3.5 and a small ε₂.", "From 0.67 eV to 0.91 eV the crystal is hyperbolic: ε₁ is negative for one polarisation and positive for another, and in both larger in size than ε₂. The loss matters least at 0.76 eV, where ε is −16 + 8.3i along a, 17 + 14i along b and 10 + 12i along c. Its lower end is set by the positive ε₁, and just beyond it ε is 13 + 13i along b. Its upper end is set by the negative ε₁, and just beyond it ε is −6.4 + 6.4i along a."]}, "run_times": {"this_property": ["r²SCAN single point with independent-particle optics (11 atoms, 420 k-points, 79 empty bands): 31 min on 4 vCPUs (AMD EPYC)."]}}